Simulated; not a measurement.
{"formula": "Pb2ZrTiO6", "space_group": "P4mm", "property": "electronic permittivity and Born charges", "method": {"name": "HSE06 perturbation theory, with the ions held, on the structure from r²SCAN", "program": "dft", "known_error": "In our tests of HSE06 on 19 crystals without moments, the electronic permittivity was typically 2% from the measured one, and at worst 35% too low."}, "notes": ["Those differ slightly, which adds to the error of any difference between the runs, and can by itself fail a check.", "The indices and the reflectance, at normal incidence, hold well below the gap and above the vibrations, and the polarisability is by Clausius and Mossotti's relation. A single permittivity is a mean over directions, and the single index and the reflectance follow from the mean electronic permittivity. The principal indices are listed lowest first, and the birefringence is their spread.", "Tensors have x along a and y in the plane of a and b, and a Born tensor is that of the atom at its site's listed position, with a row for each direction of the field. An element's sites are numbered in the structure's order.", "The structure's stability wasn't tested in HSE06.", "The values leave out spin–orbit coupling.", "The remaining notes are on the crystal's structure and ground state.", "The gap in r²SCAN is typically 20 to 30% too narrow, by our tests.", "With spin–orbit coupling a gap in r²SCAN is usually too narrow, so it needn't be nearer the real one than the gap without."], "caution": "Some of these results are doubtful; see the notes after them.", "structure": {"cell": {"a": 5.646, "c": 4.324}, "sites": [["Pb", "2c", 0.5, 0, 0], ["Zr", "1a", 0, 0, 0.4384], ["Ti", "1b", 0.5, 0.5, 0.4486], ["O", "1a", 0, 0, 0.8948], ["O", "1b", 0.5, 0.5, 0.8516], ["O", "4d", 0.2584, 0.2584, 0.3537]], "relaxed_in": "r²SCAN", "starting_structure": "a calculated one from the Materials Project"}, "values": {"electronic_permittivity": 5.4, "refractive_index": 2.32, "principal_refractive_indices": [2.291, 2.341, 2.341], "birefringence": 0.049, "reflectance_below_the_gap": 0.159, "electronic_polarisability_Å3_per_formula_unit": 19.6, "electronic_permittivity_tensor": [[5.48, 0, 0], [0, 5.48, 0], [0, 0, 5.25]], "born_charges_e": [{"site": "Pb", "mean": 3.51, "tensor": [[3.74, 0, 0], [0, 3.75, 0], [0, 0, 3.04]]}, {"site": "Zr", "mean": 5.68, "tensor": [[5.65, 0, 0], [0, 5.65, 0], [0, 0, 5.75]]}, {"site": "Ti", "mean": 5.2, "tensor": [[5.28, 0, 0], [0, 5.28, 0], [0, 0, 5.02]]}, {"site": "O1", "mean": -3.02, "tensor": [[-2.39, 0, 0], [0, -2.39, 0], [0, 0, -4.28]]}, {"site": "O2", "mean": -2.64, "tensor": [[-1.88, 0, 0], [0, -1.88, 0], [0, 0, -4.17]]}, {"site": "O3", "mean": -3.06, "tensor": [[-3.54, -0.89, -0.07], [-0.89, -3.54, -0.07], [-0.09, -0.09, -2.1]]}]}, "measured": ["Measured on PbZr0.5Ti0.5O3 (perovskite, P4mm): electronic permittivity 5.64 (film, spectroscopic ellipsometry).", "Measured on PbZr0.5Ti0.5O3 (alloy, P4mm): refractive index 2.54 (film, ellipsometry at 633 nm)."], "ground_state": {"method": "r²SCAN", "program": "dft", "energy_above_hull_meV_per_atom": 21, "magnetic_order": "none"}, "notes_on_the_results": {"notes": ["The field's k-mesh was a little too coarse. So HSE06's response is corrected by two thirds of the change that r²SCAN shows from that mesh to a converged one, since HSE06's electronic permittivity changed by about that share in our tests. Uncorrected, the mean electronic permittivity is 5.38."]}, "run_times": {"this_property": ["HSE06 single point (10 atoms, 16 k-points): 6 s on 16 vCPUs (AMD EPYC).", "HSE06 DFPT permittivity and Born charges with their ground state, 2 runs (10 atoms): 77 s (16 k-points) and 4.4 min (64 k-points) on 16 vCPUs (AMD EPYC).", "r²SCAN DFPT permittivity and Born charges with their ground state (10 atoms, 64 k-points): 3.2 min on 4 vCPUs (Intel Xeon).", "r²SCAN DFPT permittivity and Born charges with their ground state (10 atoms, 72 k-points, further k-points of its own for the field's response): 14 s on 4 vCPUs (AMD EPYC).", "Together these used 1.8 vCPU-hours."]}}